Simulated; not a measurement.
{"formula": "Ta4FeZn", "space_group": "P4/mcc", "property": "plasma frequency and Fermi velocity", "method": {"name": "r²SCAN", "program": "The DFT code and BoltzTraP2 26.3.1", "known_error": "In our tests on 28 metals, its plasma frequencies missed the measured ones by 13% in the median and were mostly too high, most of all in the magnets Fe and FeSn, at 1.7 and 2.6 times the measured."}, "notes": ["BoltzTraP2 interpolated the bands from 936 irreducible k-points. The sums over the Fermi surface are at 300 K, without spin–orbit coupling. The plasma frequency is Drude's, unscreened. All electrons are taken to have one mean free path λ, which isn't calculated. Correlations that make electrons heavier are left out.", "These are the figures of the magnetic order that is given, and can change much with that order.", "The remaining notes are on the crystal's structure and ground state.", "r²SCAN puts the magnetic metals Cr, Fe and Co too low in energy beside many of their compounds, so one that has been made can seem unstable, most of all where that element is among its competing phases.", "r²SCAN can give a metal moments that are too large, or that the real one lacks, and can choose the wrong order."], "structure": {"cell": {"a": 6.26, "c": 4.962}, "sites": [["Ta", "8m", 0.1482, 0.3335, 0], ["Fe", "2a", 0, 0, 0.25], ["Zn", "2c", 0.5, 0.5, 0.25]], "relaxed_in": "r²SCAN", "starting_structure": "a calculated one from the Alexandria database"}, "values": {"plasma_frequency_eV": 2.04, "rms_fermi_velocity_1e5_m_per_s": 1.83, "resistivity_times_mean_free_path_1e-16_ohm_m2": 24.0, "lowest_plasma_frequency_eV": 1.93, "highest_plasma_frequency_eV": 2.09, "resistivity_times_mean_free_path_along_best_axis_1e-16_ohm_m2": 22.6, "resistivity_times_mean_free_path_along_worst_axis_1e-16_ohm_m2": 27.5}, "ground_state": {"method": "r²SCAN", "program": "dft", "energy_above_hull_meV_per_atom": 67, "magnetic_order": "antiferromagnetic"}, "notes_on_the_results": {"notes": ["The plasma frequency is 2.09 eV in the ab plane and 1.93 along c, with a root mean square of 2.04. On their own k-mesh, these sums have 0.77 states per eV and atom at the Fermi level.", "The resistivity times λ is 22.6 × 10⁻¹⁶ Ω m² in the ab plane and 27.5 along c, with a harmonic mean of 24.0."]}, "run_times": {"this_property": ["r²SCAN single point with band energies, 12 runs (24 atoms, 224 k-points, spin-polarised): from 41 s (bands at 30 k-points) to 3.5 min (bands at 320 k-points) on 16 vCPUs (AMD EPYC), summing to 24 min.", "BoltzTraP2, band interpolation and Boltzmann transport, 5 runs (24 atoms): from 4 s (28 bands, 30 irreducible k-points) to 15 s (32 bands, 936 irreducible k-points) on 4 vCPUs (AMD EPYC), summing to 38 s.", "Together these used 6.4 vCPU-hours."]}}